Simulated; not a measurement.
{"series": "Cr through openings in graphene", "what_changes": "the opening", "about": "These values are gathered from the members' own records, and the series may have further members that aren't given here. A pair of members is compared in the methods that have both. The methods disagree on it if two put it in opposite orders, each by more than any stated margin, and it's otherwise too close to tell if one is within that margin. Signs are counted likewise. A percentage is null where the mean size is within the margin. Agreement between methods doesn't show that they're right.", "quantities": [{"quantity": "the barrier for one neutral atom to pass through, from where it lands on the upper face (0 where it falls into the opening; a low one can hide a deep trap, as it leaves out the energy to get away), in eV", "methods_and_checks": ["Plane-wave PAW DFT in our DFT code, on a neutral, free-standing sheet. r²SCAN+rVV10 (in TaS₂ and NbS₂, rev-vdW-DF2) relaxed the minima and paths, which the learned potential PET-MAD-S 1.6 proposed, and the other functionals are single points at its structures. The barriers are unchecked, as we found no measured one for a metal's passage through a known opening. Against related measurements, mostly on supported sheets or bulk crystals, r²SCAN+rVV10 missed two of our marks. Taking a top under the free atom's energy plus 0.3 eV as passable, it gave 4 of 5 reported outcomes (3 of them inferred with DFT's help), but not the only one that was blocked, Au at bilayer silica. For K on graphene it gave a binding 46% (0.46 eV) stronger, and a height just over 7% lower, than those on graphite, against marks of 25% and 7%. It met our marks on 6 bond lengths in graphene's holes (1.2% off on average; 4 are EXAFS fits of N-doped carbon powders) and on adatoms' sites and magnetism (5 of 6 right, but not Co's site). The search can miss a lower path or minimum. A second one, with other random starts and twice the effort, moved 5 of 58 random cases' barriers by over 0.1 eV: one down by 0.4 eV (53%), and four up by 8 to 14%. Another learned potential led DFT to a barrier over 0.1 eV lower in 2 of 27 (by 4 to 5%), and to such a deeper minimum in 1 of 28 (by 7% of its binding). Cells about twice as large moved 10 barriers by 0.05 eV on average (1.5% of their mean, but 45% of the smallest), and their binding energies by up to 7%, though the cases that depend most on the k-mesh weren't among them. In 4 cases VASP, on the same structures, differed by up to 0.02 eV in the barrier (at most 8%) and up to 0.13 eV in the binding energy (29% of that one)."], "members": [{"member": "a 21.8° tilt boundary of pentagons and heptagons", "r²SCAN+rVV10": 5.36, "HSE06+rVV10": 6.36, "rev-vdW-DF2": 4.41, "RPBE": 4.29}, {"member": "no defect", "note": "In r²SCAN+rVV10 the cell's moment is 6 μB at the upper landing and 2 at the top, so the barrier assumes that the spin changes freely on the way.", "r²SCAN+rVV10": 7.92, "HSE06+rVV10": 8.75, "rev-vdW-DF2": 7.14, "RPBE": 7.08}, {"member": "a single C vacancy", "note": "In r²SCAN+rVV10 the opening holds the atom 5.5 eV more tightly than the perfect sheet does, so getting away costs more than passing.", "r²SCAN+rVV10": 3.3, "HSE06+rVV10": 3.4, "rev-vdW-DF2": 3.21, "RPBE": 3.23}, {"member": "a single C vacancy whose 3 rim atoms are replaced by N", "note": "In r²SCAN+rVV10 the opening holds the atom 3.4 eV more tightly than the perfect sheet does, so getting away costs more than passing. The program couldn't confirm that the top is a first-order saddle.", "r²SCAN+rVV10": 1.95, "HSE06+rVV10": 2.07, "rev-vdW-DF2": 1.79, "RPBE": 1.87}, {"member": "a divacancy", "note": "In r²SCAN+rVV10 the opening holds the atom 4.8 eV more tightly than the perfect sheet does, so getting away costs more than passing.", "r²SCAN+rVV10": 0.53, "HSE06+rVV10": 0.43, "rev-vdW-DF2": 0.49, "RPBE": 0.62}, {"member": "a divacancy rebuilt as three pentagons and three heptagons", "note": "In r²SCAN+rVV10 the cell's moment is 4 μB at the upper landing and 2 at the top, so the barrier assumes that the spin changes freely on the way.", "r²SCAN+rVV10": 3.26, "HSE06+rVV10": 4.04, "rev-vdW-DF2": 2.82, "RPBE": 3.16}, {"member": "a divacancy whose 4 rim atoms are replaced by N", "note": "From above the atom relaxes as far as it does from below, so no barrier was found on the way in. What holds it back is the depth of its minimum. In r²SCAN+rVV10 the opening holds the atom 6.6 eV more tightly than the perfect sheet does, so getting away costs more than passing.", "r²SCAN+rVV10": 0.0}, {"member": "a divacancy whose 4 rim atoms are replaced by N and O in turn", "note": "From above the atom relaxes as far as it does from below, so no barrier was found on the way in. What holds it back is the depth of its minimum. In r²SCAN+rVV10 the opening holds the atom 3.3 eV more tightly than the perfect sheet does, so getting away costs more than passing.", "r²SCAN+rVV10": 0.0}, {"member": "a divacancy whose 4 rim atoms are replaced by O", "note": "In r²SCAN+rVV10 the cell's moment is 5 μB at the upper landing and 4 at the top, so the barrier assumes that the spin changes freely on the way. In r²SCAN+rVV10 the opening holds the atom 1.1 eV more tightly than the perfect sheet does, so getting away costs more than passing. The finer k-mesh moved r²SCAN+rVV10's barrier from 0.31 to 0.21 eV, so it probably depends on the cell's size too.", "r²SCAN+rVV10": 0.21, "HSE06+rVV10": 0.13, "rev-vdW-DF2": 0.24, "RPBE": 0.55}, {"member": "a divacancy whose 4 rim atoms each carry one H", "note": "In r²SCAN+rVV10 the cell's moment is 6 μB at the upper landing and 4 at the top, so the barrier assumes that the spin changes freely on the way.", "r²SCAN+rVV10": 0.49, "HSE06+rVV10": 0.7, "rev-vdW-DF2": 0.23, "RPBE": 0.43}, {"member": "a trivacancy", "note": "From above the atom relaxes as far as it does from below, so no barrier was found on the way in. What holds it back is the depth of its minimum. In r²SCAN+rVV10 the opening holds the atom 5.4 eV more tightly than the perfect sheet does, so getting away costs more than passing.", "r²SCAN+rVV10": 0.0}, {"member": "a four-atom hole (one C and its three neighbours)", "note": "From above the atom relaxes as far as it does from below, so no barrier was found on the way in. What holds it back is the depth of its minimum. In r²SCAN+rVV10 the opening holds the atom 3.0 eV more tightly than the perfect sheet does, so getting away costs more than passing.", "r²SCAN+rVV10": 0.0}, {"member": "a four-atom hole (one C and its three neighbours) whose 6 rim atoms each carry one H", "note": "In r²SCAN+rVV10 the opening holds the atom 0.9 eV more tightly than the perfect sheet does, so getting away costs more than passing. Another proposed path gave no reliable top, and could be lower. The finer k-mesh moved r²SCAN+rVV10's barrier from 0.37 to 0.32 eV, so it probably depends on the cell's size too.", "r²SCAN+rVV10": 0.32, "HSE06+rVV10": 0.35, "rev-vdW-DF2": 0.33, "RPBE": 0.33}, {"member": "a six-atom hole (one ring)", "note": "From above the atom relaxes as far as it does from below, so no barrier was found on the way in. What holds it back is the depth of its minimum. In r²SCAN+rVV10 the opening holds the atom 5.6 eV more tightly than the perfect sheet does, so getting away costs more than passing.", "r²SCAN+rVV10": 0.0}, {"member": "a six-atom hole (one ring) whose 6 rim atoms are replaced by N", "note": "From above the atom relaxes as far as it does from below, so no barrier was found on the way in. What holds it back is the depth of its minimum. In r²SCAN+rVV10 the opening holds the atom 4.1 eV more tightly than the perfect sheet does, so getting away costs more than passing.", "r²SCAN+rVV10": 0.0}, {"member": "a six-atom hole (one ring) whose 6 rim atoms are replaced by O", "note": "From above the atom relaxes as far as it does from below, so no barrier was found on the way in. What holds it back is the depth of its minimum. In r²SCAN+rVV10 the opening holds the atom 1.0 eV more tightly than the perfect sheet does, so getting away costs more than passing.", "r²SCAN+rVV10": 0.0}, {"member": "a six-atom hole (one ring) whose 6 rim atoms each carry one F", "note": "A trap lies on the path, out of which the atom has to climb about 5.0 eV in r²SCAN+rVV10, more than the barrier from above.", "r²SCAN+rVV10": 0.65, "HSE06+rVV10": 0.7, "rev-vdW-DF2": 0.59, "RPBE": 0.55}, {"member": "a six-atom hole (one ring) whose 6 rim atoms each carry one H", "note": "In r²SCAN+rVV10 the cell's moment is 6 μB at the upper landing and 4 at the top, so the barrier assumes that the spin changes freely on the way.", "r²SCAN+rVV10": 1.49, "HSE06+rVV10": 1.76, "rev-vdW-DF2": 1.2, "RPBE": 1.3}], "agreement": {"margin": 0.1, "all methods": {"on_each_member's_sign": {"agree": 11, "disagree": 0}, "on_each_pair's_order": {"agree": 45, "disagree": 4, "too_close_to_tell": 6}}, "HSE06+rVV10 against r²SCAN+rVV10": {"on_each_member's_sign": {"agree": 11, "disagree": 0}, "on_each_pair's_order": {"agree": 51, "disagree": 0, "too_close_to_tell": 4}, "mean_difference": 0.292, "mean_absolute_difference_as_percent_of_the_mean_size": 14.0, "mean_absolute_difference_in_changes_between_members_as_percent_of_their_mean_size": 16.2}, "rev-vdW-DF2 against r²SCAN+rVV10": {"on_each_member's_sign": {"agree": 11, "disagree": 0}, "on_each_pair's_order": {"agree": 49, "disagree": 0, "too_close_to_tell": 6}, "mean_difference": -0.275, "mean_absolute_difference_as_percent_of_the_mean_size": 12.2, "mean_absolute_difference_in_changes_between_members_as_percent_of_their_mean_size": 13.4}, "RPBE against r²SCAN+rVV10": {"on_each_member's_sign": {"agree": 11, "disagree": 0}, "on_each_pair's_order": {"agree": 47, "disagree": 2, "too_close_to_tell": 6}, "mean_difference": -0.188, "mean_absolute_difference_as_percent_of_the_mean_size": 11.6, "mean_absolute_difference_in_changes_between_members_as_percent_of_their_mean_size": 15.5}}}, {"quantity": "the atom's binding energy in the deepest minimum that was found at the opening with the sheet's atoms in their places, from the free atom (positive where it binds), in eV", "methods_and_checks": ["Plane-wave PAW DFT in our DFT code, on a neutral, free-standing sheet. r²SCAN+rVV10 (in TaS₂ and NbS₂, rev-vdW-DF2) relaxed the minima and paths, which the learned potential PET-MAD-S 1.6 proposed, and the other functionals are single points at its structures. The barriers are unchecked, as we found no measured one for a metal's passage through a known opening. Against related measurements, mostly on supported sheets or bulk crystals, r²SCAN+rVV10 missed two of our marks. Taking a top under the free atom's energy plus 0.3 eV as passable, it gave 4 of 5 reported outcomes (3 of them inferred with DFT's help), but not the only one that was blocked, Au at bilayer silica. For K on graphene it gave a binding 46% (0.46 eV) stronger, and a height just over 7% lower, than those on graphite, against marks of 25% and 7%. It met our marks on 6 bond lengths in graphene's holes (1.2% off on average; 4 are EXAFS fits of N-doped carbon powders) and on adatoms' sites and magnetism (5 of 6 right, but not Co's site). The search can miss a lower path or minimum. A second one, with other random starts and twice the effort, moved 5 of 58 random cases' barriers by over 0.1 eV: one down by 0.4 eV (53%), and four up by 8 to 14%. Another learned potential led DFT to a barrier over 0.1 eV lower in 2 of 27 (by 4 to 5%), and to such a deeper minimum in 1 of 28 (by 7% of its binding). Cells about twice as large moved 10 barriers by 0.05 eV on average (1.5% of their mean, but 45% of the smallest), and their binding energies by up to 7%, though the cases that depend most on the k-mesh weren't among them. In 4 cases VASP, on the same structures, differed by up to 0.02 eV in the barrier (at most 8%) and up to 0.13 eV in the binding energy (29% of that one)."], "members": [{"member": "a 21.8° tilt boundary of pentagons and heptagons", "r²SCAN+rVV10": 0.74, "HSE06+rVV10": 0.71, "rev-vdW-DF2": 0.78, "RPBE": 0.22}, {"member": "no defect", "r²SCAN+rVV10": 0.42, "HSE06+rVV10": 0.25, "rev-vdW-DF2": 0.41, "RPBE": -0.05}, {"member": "a single C vacancy", "r²SCAN+rVV10": 5.96, "HSE06+rVV10": 5.61, "rev-vdW-DF2": 6.33, "RPBE": 5.63}, {"member": "a single C vacancy whose 3 rim atoms are replaced by N", "note": "The program couldn't confirm that the top is a first-order saddle.", "r²SCAN+rVV10": 3.85, "HSE06+rVV10": 3.72, "rev-vdW-DF2": 3.94, "RPBE": 3.16}, {"member": "a divacancy", "r²SCAN+rVV10": 5.19, "HSE06+rVV10": 4.71, "rev-vdW-DF2": 5.07, "RPBE": 4.15}, {"member": "a divacancy rebuilt as three pentagons and three heptagons", "r²SCAN+rVV10": 1.68, "HSE06+rVV10": 1.76, "rev-vdW-DF2": 1.65, "RPBE": 1.08}, {"member": "a divacancy whose 4 rim atoms are replaced by N", "r²SCAN+rVV10": 7.06, "HSE06+rVV10": 6.92, "rev-vdW-DF2": 6.9, "RPBE": 5.91}, {"member": "a divacancy whose 4 rim atoms are replaced by N and O in turn", "r²SCAN+rVV10": 3.74, "HSE06+rVV10": 3.7, "rev-vdW-DF2": 3.56, "RPBE": 2.53}, {"member": "a divacancy whose 4 rim atoms are replaced by O", "note": "In its deepest minimum the guest has opened a bond of the sheet, and pushed one O 2.0 Å from its site. That minimum still counts, as each atom keeps at least half of its bonds. The finer k-mesh moved r²SCAN+rVV10's barrier from 0.31 to 0.21 eV, so it probably depends on the cell's size too.", "r²SCAN+rVV10": 1.54, "HSE06+rVV10": 1.15, "rev-vdW-DF2": 1.57, "RPBE": 0.99}, {"member": "a divacancy whose 4 rim atoms each carry one H", "note": "In r²SCAN+rVV10 a minimum with an atom of the sheet out of its place lies 0.06 eV deeper.", "r²SCAN+rVV10": 0.78, "HSE06+rVV10": 0.29, "rev-vdW-DF2": 1.2, "RPBE": 0.49}, {"member": "a trivacancy", "r²SCAN+rVV10": 5.8, "HSE06+rVV10": 5.36, "rev-vdW-DF2": 6.01, "RPBE": 5.04}, {"member": "a four-atom hole (one C and its three neighbours)", "r²SCAN+rVV10": 3.41, "HSE06+rVV10": 3.08, "rev-vdW-DF2": 3.1, "RPBE": 2.15}, {"member": "a four-atom hole (one C and its three neighbours) whose 6 rim atoms each carry one H", "note": "Another proposed path gave no reliable top, and could be lower. The finer k-mesh moved r²SCAN+rVV10's barrier from 0.37 to 0.32 eV, so it probably depends on the cell's size too.", "r²SCAN+rVV10": 1.35, "HSE06+rVV10": 1.25, "rev-vdW-DF2": 1.57, "RPBE": 0.99}, {"member": "a six-atom hole (one ring)", "r²SCAN+rVV10": 6.0, "HSE06+rVV10": 5.96, "rev-vdW-DF2": 6.81, "RPBE": 6.23}, {"member": "a six-atom hole (one ring) whose 6 rim atoms are replaced by N", "r²SCAN+rVV10": 4.5, "HSE06+rVV10": 4.28, "rev-vdW-DF2": 4.48, "RPBE": 3.9}, {"member": "a six-atom hole (one ring) whose 6 rim atoms are replaced by O", "note": "In its deepest minimum the guest has opened a bond of the sheet, and pushed one O 1.7 Å from its site. That minimum still counts, as each atom keeps at least half of its bonds.", "r²SCAN+rVV10": 1.44, "HSE06+rVV10": 1.22, "rev-vdW-DF2": 1.41, "RPBE": 0.85}, {"member": "a six-atom hole (one ring) whose 6 rim atoms each carry one F", "note": "In r²SCAN+rVV10 a minimum with an atom of the sheet out of its place lies 4.33 eV deeper.", "r²SCAN+rVV10": 0.49, "HSE06+rVV10": 0.32, "rev-vdW-DF2": 0.62, "RPBE": 0.04}, {"member": "a six-atom hole (one ring) whose 6 rim atoms each carry one H", "r²SCAN+rVV10": 0.62, "HSE06+rVV10": 0.42, "rev-vdW-DF2": 0.62, "RPBE": 0.16}], "agreement": {"margin": 0.1, "all methods": {"on_each_member's_sign": {"agree": 16, "disagree": 0, "too_close_to_tell": 2}, "on_each_pair's_order": {"agree": 138, "disagree": 3, "too_close_to_tell": 12}}, "HSE06+rVV10 against r²SCAN+rVV10": {"on_each_member's_sign": {"agree": 18, "disagree": 0}, "on_each_pair's_order": {"agree": 142, "too_close_to_tell": 10}, "mean_difference": -0.214, "mean_absolute_difference_as_percent_of_the_mean_size": 7.4, "mean_absolute_difference_in_changes_between_members_as_percent_of_their_mean_size": 7.4}, "rev-vdW-DF2 against r²SCAN+rVV10": {"on_each_member's_sign": {"agree": 18, "disagree": 0}, "on_each_pair's_order": {"agree": 143, "disagree": 0, "too_close_to_tell": 10}, "mean_difference": 0.0811, "mean_absolute_difference_as_percent_of_the_mean_size": 5.8, "mean_absolute_difference_in_changes_between_members_as_percent_of_their_mean_size": 10.6}, "RPBE against r²SCAN+rVV10": {"on_each_member's_sign": {"agree": 16, "disagree": 0, "too_close_to_tell": 2}, "on_each_pair's_order": {"agree": 143, "too_close_to_tell": 9}, "mean_difference": -0.617, "mean_absolute_difference_as_percent_of_the_mean_size": 21.2, "mean_absolute_difference_in_changes_between_members_as_percent_of_their_mean_size": 15.5}}}]}